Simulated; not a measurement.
{"formula": "BaZn3(BO3)2F2", "space_group": "P-3", "property": "spin–orbit splittings at the band edges", "method": {"name": "r²SCAN with spin–orbit coupling", "program": "dft", "known_error": "In our tests on 11 semiconductors with no atom heavier than tellurium, r²SCAN's split-off energies were typically 5% under the measured ones (in Carrier and Wei, arXiv:cond-mat/0403409), while its gaps are usually too narrow, and its spin splittings have had only one test against measurement (Sakano et al., arXiv:1205.3005)."}, "notes": ["The bands, and so the gap, were made self-consistent with spin–orbit coupling, with no atom moved.", "The crystal has an inversion, which with time reversal keeps every level twofold, so no band's spins are split.", "Coordinates of k are in the reciprocal axes of the conventional cell.", "The remaining notes are on the crystal's structure and ground state.", "The gap in r²SCAN is typically 20 to 30% too narrow, by our tests."], "structure": {"cell": {"a": 4.89, "c": 7.695}, "sites": [["Ba", "1a", 0, 0, 0], ["Zn", "1b", 0, 0, 0.5], ["Zn", "2d", "1/3", "2/3", 0.289], ["B", "2d", "1/3", "2/3", 0.6718], ["O", "6g", 0.0721, 0.3683, 0.67], ["F", "2d", "1/3", "2/3", 0.0318]], "relaxed_in": "r²SCAN", "starting_structure": "a calculated one from the Open Quantum Materials Database"}, "values": {"r²SCAN_gap_without_the_coupling_eV": 4.35, "r²SCAN_gap_with_the_coupling_eV": 4.35, "valence_top_at": "near k = (0.23, 0.37, 0.37)", "conduction_bottom_at": "Γ", "valence_spin_splitting_meV": 0, "valence_spin_splitting_coefficient_α_eV_Å": 0, "conduction_spin_splitting_meV": 0, "conduction_spin_splitting_coefficient_α_eV_Å": 0}, "ground_state": {"method": "r²SCAN", "program": "dft", "energy_above_hull_meV_per_atom": 12, "magnetic_order": "none"}, "notes_on_the_results": {"notes": ["Without the coupling, neither edge is a threefold level that lies clear of the other bands, so no split-off energy is given."]}, "run_times": {"this_property": ["r²SCAN+SOC single point with band energies (14 atoms, 75 k-points, with a search for the band edges over many further k-points): 9 s on 16 vCPUs (AMD EPYC)."]}}